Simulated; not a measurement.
{"formula": "Rb2PbCeSe4", "space_group": "P2/m", "property": "effective masses", "method": {"name": "r²SCAN+rVV10 without spin–orbit coupling or phonons, as the bare bands' conductivity masses, averaged over each edge's carriers at 300 K", "program": "The DFT code and BoltzTraP2 26.3.1"}, "notes": ["A carrier's mass is the harmonic mean over directions.", "The distance to the next band is the least at one k-point, among the states within 0.1 eV of the edge.", "Spin–orbit coupling on its heavy atoms can change the masses markedly.", "Values are capped at 50 mₑ. A heavier mass is only rough, and the interpolation's noise can make it far too light.", "Coordinates of k are in the reciprocal axes of the conventional cell.", "The remaining notes are on the crystal's structure and ground state.", "r²SCAN leaves the 4f electron of trivalent Ce at the Fermi level, which can make an insulator a metal. A partly filled 4f shell has several states in r²SCAN, and a calculation can end in one that is up to 0.1 eV per atom above the lowest.", "Without spin–orbit coupling, the gap in r²SCAN+rVV10 of a compound of Pb, Bi or Po can be far wider than the real one, as it is in PbTe and Bi₂Te₃.", "With spin–orbit coupling a gap in r²SCAN+rVV10 is usually too narrow, so it needn't be nearer the real one than the gap without."], "caution": "Some of these results are doubtful; see the notes after them.", "values": {"electron_mass_mₑ": 20, "electron_masses_by_direction_mₑ": {"along b": 6.8, "at 9° from [101]": "over 50", "at 5° from [10−1]": "over 50"}, "electron_density_of_states_mass_mₑ": 23, "effective_density_of_conduction_states_at_300_K_per_cm3": 2.7e+21, "conduction_bottom_at": "zone-boundary point k = (0, 0.5, 0.5)", "distance_to_the_next_conduction_band_eV": 0.0, "hole_mass_mₑ": 0.99, "hole_masses_by_direction_mₑ": {"at 7° from a": 0.48, "along b": 1.5, "at 7° from the normal to the ab plane": 3.5}, "hole_density_of_states_mass_mₑ": 1.2, "effective_density_of_valence_states_at_300_K_per_cm3": 3.5e+19, "valence_top_at": "zone-boundary point k = (0.5, 0, 0)", "distance_to_the_next_valence_band_eV": 0.5}, "structure": {"cell": {"a": 7.585, "b": 4.357, "c": 8.196, "beta": 107.46}, "sites": [["Rb", "1a", 0, 0, 0], ["Rb", "1e", 0.5, 0.5, 0], ["Pb", "1f", 0, 0.5, 0.5], ["Ce", "1g", 0.5, 0, 0.5], ["Se", "2m", 0.2569, 0, 0.703], ["Se", "2n", 0.2826, 0.5, 0.3013]], "relaxed_in": "r²SCAN+rVV10", "starting_structure": "a calculated one from the Alexandria database"}, "ground_state": {"method": "r²SCAN+rVV10", "program": "dft", "energy_above_hull_meV_per_atom": 6, "magnetic_order": "none"}, "notes_on_the_results": {"notes": ["Electrons, whose edge lies at the zone-boundary point k = (0, 0.5, 0.5): 6.80 mₑ along b, 420 at 9° from [101] and 1900 at 5° from [10−1], with a harmonic mean of 20.0. Their density-of-states mass, with all bands and valleys, is 22.8 mₑ. At the edge's own wavevector, the next band lies 0.04 eV higher. Among the states within 0.1 eV of the edge, that vertical distance falls to zero.", "The gap of these bands, 0.56 eV, is well under HSE06's with spin–orbit coupling, 1.12, so their edges may be other states than the real ones, or have other shapes.", "The conduction band may be cerium's 4f, which r²SCAN misplaces.", "The remaining notes are on the crystal's structure and ground state.", "Its Ce comes out tetravalent, with no moment, which is doubtful in a compound without N, O, F or Cl: in our tests Ce was trivalent in all 30 such compounds that had a gap and a measured structure, though most of their formulas ask for that. So the real crystal, if it exists, may have moments on Ce, and then a narrower gap or none, whatever the method's usual error."], "on_the_method": {"known_error": "We have no test on bands as narrow as its electrons', whose masses depend strongly on the functional, and whose real carriers often hop as small polarons."}}, "run_times": {"this_property": ["r²SCAN+rVV10 single point with band energies, 6 runs (8 atoms, 96 k-points): from 9 s (bands at 63 k-points) to 16 s (bands at 320 k-points) on 16 vCPUs (AMD EPYC), summing to 75 s.", "r²SCAN+rVV10 single point with band energies (8 atoms, 96 k-points, bands at 1 k-point): 9 s on 4 vCPUs (AMD EPYC).", "BoltzTraP2, band interpolation and Boltzmann transport (8 atoms, 8 bands, 679 irreducible k-points): 36 s on 4 vCPUs (AMD EPYC).", "Together these used 23 vCPU-minutes."]}}